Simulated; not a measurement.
{"formula": "KNbS2", "space_group": "P6_3/mmc", "property": "large polarons", "method": {"name": "r²SCAN, by Fröhlich's model and Feynman's solution of it, from the band masses, the Born charges and the vibrations at Γ", "program": "dft", "known_error": "In our tests on six simple semiconductors and halides, the electrons' coupling lay within 20% of the value that follows from measurements in five (listed by Devreese, arXiv:cond-mat/0004497) and was half of it in CuCl (whose measured phonon we took from memory), and holes, edges of d or f bands and compounds of Pb, Bi or Po weren't tested."}, "notes": ["Masses are in electron masses, at the polar phonons' energy from each band edge, and α is the Fröhlich coupling. The model leaves out short-range forces, which can trap a carrier whatever its α.", "Here k is in the reciprocal vectors of the cell that is given."], "caution": "Some of these results are doubtful; see the notes after them.", "values": {"electron_frohlich_coupling": null, "electron_polaron_binding_meV": null, "electron_polaron_mass_m_e": null, "hole_frohlich_coupling": 0.258, "hole_polaron_binding_meV": 5.9, "hole_polaron_mass_m_e": 0.54, "mean_longitudinal_polar_phonon_meV": 23}, "structure": {"cell": {"a": 3.463, "c": 15.542}, "sites": [["K", "2a", 0, 0, 0], ["Nb", "2b", 0, 0, 0.25], ["S", "4f", "1/3", "2/3", 0.1512]], "relaxed_in": "r²SCAN", "starting_structure": "a calculated one from the Materials Project"}, "ground_state": {"method": "r²SCAN", "program": "dft", "energy_above_hull_meV_per_atom": 0, "magnetic_order": "none"}, "notes_on_the_results": {"notes": ["ε∞ is 10.22 and ε₀ is 11.6, and 1/ε∞ − 1/ε₀, as a mean over directions, is 0.0151. The longitudinal polar modes that screen most lie between 15 and 28 meV.", "Electrons, at a point near k = (0.14, 0.12, 0): the conductivity mass is 0.88, and α uses ⟨√m⟩² = 0.95. Summed over the polar modes, α is 0.34, and with a mean phonon of 22 meV the length √(ħ/2mω) is 13.4 Å. The polaron is bound by 7.6 meV, and its mass is 0.95. With the band's anisotropy, the coupling is taken to add to the polaron's mass as α = 0.42 would in a round band. By direction and band, the masses run from about 0.56 to 2.1 or more, so one mass stands for them only roughly. None of these numbers for the electrons counts as a value, since in r²SCAN another valley at K, or a flat stretch of the band, lies within 0.05 eV of their edge, and the model leaves that out.", "Holes, at Γ: the conductivity mass is 0.52, and α uses ⟨√m⟩² = 0.53. Summed over the polar modes, α is 0.26, and with a mean phonon of 23 meV the length √(ħ/2mω) is 17.8 Å. The polaron is bound by 5.9 meV, and its mass is 0.54. With the band's anisotropy, the coupling is taken to add to the polaron's mass as α = 0.29 would in a round band.", "With so narrow a calculated gap, ε∞ and a light band's mass can be far off, and the polarons' values with them.", "The remaining notes are on the crystal's structure and ground state.", "At its size, the gap in r²SCAN is typically 20 to 40% too narrow, by our tests, and can be under half the real one."]}, "run_times": {"this_property": ["r²SCAN DFPT Γ-point phonons, permittivity and Born charges with their ground state (8 atoms, 162 k-points, further k-points of its own for the field's response): 16 s on 16 vCPUs (AMD EPYC).", "r²SCAN single point with band energies (8 atoms, 98 k-points, bands at 197 k-points): 4 s on 16 vCPUs (AMD EPYC).", "r²SCAN single point with band energies, 4 runs (8 atoms, 98 k-points): from 4 s (bands at 3 k-points) to 11 s (bands at 42 k-points) on 4 vCPUs (Intel Xeon), summing to 30 s.", "Together these used 7.3 vCPU-minutes."]}}